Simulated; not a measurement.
{"formula": "Sr3In2Sn2", "space_group": "C2/m", "property": "Bader charges", "method": {"name": "r²SCAN, with Bader's analysis of the density", "program": "our DFT code", "known_error": "In our tests on over 100 crystals, our DFT code's and VASP's mean charges of an element differed by 0.01 e in the median, and by about 0.3 e at most, in perchlorates, where our DFT code's match a calculation with all the electrons."}, "notes": ["A Bader charge is not an oxidation state: in a salt it's usually smaller, and in an alloy it also counts how the atoms share the space.", "Our own script averages the atoms' charges, and gives any maximum of the density on a bond between two like atoms of a non-metal or metalloid to those atoms.", "Electrons between the atoms, as in an electride, count as an atom's unless the density has a maximum there.", "The values leave out spin–orbit coupling."], "caution": "The crystal's structure or ground state is in some doubt; see the notes after the results.", "values": {"mean_charges_e": {"Sr": 1.36, "In": -0.75, "Sn": -1.29}, "mean_basin_volumes_Å3": {"Sr": 22.7, "In": 37.1, "Sn": 48.4}}, "structure": {"cell": {"a": 12.281, "b": 4.903, "c": 8.671, "beta": 113.78}, "sites": [["Sr", "2a", 0, 0, 0], ["Sr", "4i", 0.1753, 0, 0.6312], ["In", "4i", 0.3126, 0, 0.0597], ["Sn", "4i", 0.4659, 0, 0.6529]], "relaxed_in": "r²SCAN", "starting_structure": "a calculated one from the Alexandria database"}, "ground_state": {"method": "r²SCAN", "program": "our DFT code", "energy_above_hull_meV_per_atom": 63, "magnetic_order": "none"}, "notes_on_the_results": {"notes": ["The remaining notes are on the crystal's structure and ground state.", "Another structure of this formula, one built by analogy with a form of Sr₃Al₂Sn₂, in space group Immm, lies 33 meV per atom below the crystal."]}, "run_times": {"this_property": ["Our DFT code, r²SCAN single point with Bader charges (7 atoms, 400 k-points): 16 s on 16 vCPUs (Intel Xeon)."]}}